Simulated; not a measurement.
{"series": "TiI4* + Al* → TiI3* + AlI* on Al₃Ti(110)", "what_changes": "the layer that covers the face", "about": "These values are gathered from the members' own records, and the series may have further members that aren't given here. A pair of members is compared in the methods that have both. The methods disagree on it if two put it in opposite orders, each by more than any stated margin, and it's otherwise too close to tell if one is within that margin. Signs are counted likewise. A percentage is null where the mean size is within the margin. Agreement between methods doesn't show that they're right.", "quantities": [{"quantity": "the top above the reactants, in eV", "methods_and_checks": ["Plane-wave PAW DFT. rev-vdW-DF2 made the structures and vibrations, from starts that learned potentials proposed, and r²SCAN+rVV10, optB88-vdW and RPBE are single points on those structures. optB88-vdW is close kin to rev-vdW-DF2, so their agreement shows little. RPBE has no dispersion, so it binds large fragments too weakly, to the slab and to each other. A star marks what is adsorbed. Energies are electronic, with no zero-point energy unless they say so. PET-MAD ran with D3 dispersion. A covered cell keeps its whole layer, and no barrier to getting through that is counted. Against 15 barriers of small molecules on Ru, Rh, Ir and NiAl, derived from measurements (three are those of functionals that match molecular beams, one of them RPBE), the mean absolute error was 0.41 eV (46% of the mean size) in rev-vdW-DF2, 0.50 (55%) in r²SCAN+rVV10, 0.35 (39%) in optB88-vdW and 0.16 (18%) in RPBE. On average rev-vdW-DF2 put the 7 from the gas 0.56 eV (77%) too low, the 5 splittings on the surface 0.29 eV (31%) too low and the 3 recombinations 0.28 eV (22%) too high. In rev-vdW-DF2, 29 differences between them of over 0.2 eV (0.87 on average) were 58% off, and 86% had the right sign. So rev-vdW-DF2 missed our pass mark (0.2 eV and 25%, with differences under 50% off and 85% right in sign). RPBE met it. Trends between faces are barely tested. No measured case had a halogen, a precursor or a large ligand, or was on Mo or a silicide. That check is of clean faces. Among spectators only two values were checked, water's binding among O on Ru and CO's barrier to burning among O on Rh (with 0.44 of a layer, against the measured 0.5), and the mean absolute error was 0.18 eV (20% of the mean size) in rev-vdW-DF2, 0.33 (37%) in r²SCAN+rVV10, 0.18 (21%) in optB88-vdW and 0.27 (30%) in RPBE. These are too few for a pass."], "members": [{"member": "none", "rev-vdW-DF2": 0.29, "r²SCAN+rVV10": 0.36, "optB88-vdW": 0.28, "RPBE": 0.29}, {"member": "Al*, 24 in the cell, or 17.1 a nm²", "note": "On the lowest proposed path DFT couldn't converge this step's saddle, so the barrier is only an estimate, which may be too high or too low. Its own record lists doubts. ", "rev-vdW-DF2": 0.03, "r²SCAN+rVV10": 0.13, "optB88-vdW": 0.05, "RPBE": -0.05}], "agreement": {"margin": 0.05, "all methods but RPBE": {"on_each_member's_sign": {"agree": 1, "disagree": 0, "too_close_to_tell": 1}, "on_each_pair's_order": {"agree": 1, "disagree": 0}}, "all methods": {"on_each_member's_sign": {"agree": 1, "disagree": 0, "too_close_to_tell": 1}, "on_each_pair's_order": {"agree": 1, "disagree": 0}}, "r²SCAN+rVV10 against rev-vdW-DF2": {"on_each_member's_sign": {"agree": 1, "disagree": 0, "too_close_to_tell": 1}, "on_each_pair's_order": {"agree": 1, "disagree": 0}, "mean_difference": 0.085, "mean_absolute_difference_as_percent_of_the_mean_size": 53.1, "mean_absolute_difference_in_changes_between_members_as_percent_of_their_mean_size": 11.5}, "optB88-vdW against rev-vdW-DF2": {"on_each_member's_sign": {"agree": 1, "disagree": 0, "too_close_to_tell": 1}, "on_each_pair's_order": {"agree": 1, "disagree": 0}, "mean_difference": 0.005, "mean_absolute_difference_as_percent_of_the_mean_size": 9.4, "mean_absolute_difference_in_changes_between_members_as_percent_of_their_mean_size": 11.5}, "RPBE against rev-vdW-DF2": {"on_each_member's_sign": {"agree": 1, "disagree": 0, "too_close_to_tell": 1}, "on_each_pair's_order": {"agree": 1, "disagree": 0}, "mean_difference": -0.04, "mean_absolute_difference_as_percent_of_the_mean_size": 25.0, "mean_absolute_difference_in_changes_between_members_as_percent_of_their_mean_size": 30.8}}}]}